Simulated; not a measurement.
{"formula": "BaMn(PO4)2", "space_group": "C2/m", "property": "Bader charges", "method": {"name": "r²SCAN+U (U = 1.7 eV on Mn), with Bader's analysis of the density", "program": "our DFT code", "known_error": "In our tests on over 100 crystals, our DFT code's and VASP's mean charges of an element differed by 0.01 e in the median, and by about 0.3 e at most, in perchlorates, where our DFT code's match a calculation with all the electrons."}, "notes": ["Sites are numbered by element in the order of the structure's list, and are given only where an element's atoms differ by 0.05 e or more.", "A Bader charge is not an oxidation state: in a salt it's usually smaller, and in an alloy it also counts how the atoms share the space.", "Our own script averages the atoms' charges, and gives any maximum of the density on a bond between two like atoms of a non-metal or metalloid to those atoms.", "The remaining notes are on the crystal's structure and ground state.", "In our tests on oxides, the gap in r²SCAN with a U missed measured ones by 0.5 eV on average, and was about as often too wide as too narrow.", "r²SCAN+U can choose the wrong magnetic order, or give one to a crystal that really has none."], "structure": {"cell": {"a": 7.984, "b": 5.127, "c": 7.693, "beta": 95.08}, "sites": [["Ba", "2a", 0, 0, 0], ["Mn", "2c", 0, 0, 0.5], ["P", "4i", 0.3703, 0, 0.6955], ["O", "4i", 0.2313, 0, 0.5466], ["O", "4i", 0.3175, 0, 0.8798], ["O", "8j", 0.0172, 0.2546, 0.3227]], "relaxed_in": "r²SCAN+U (U = 1.7 eV on Mn)", "starting_structure": "a calculated one, made by putting other elements into a structure from the Materials Project or the Crystallography Open Database and relaxing it with the learned potential PET-OMat"}, "values": {"mean_charges_e": {"Ba": 1.72, "Mn": 2.15, "P": 3.88, "O": -1.45}, "charges_of_unlike_sites_e": {"O1": -1.41, "O2": -1.55, "O3": -1.42}, "mean_basin_volumes_Å3": {"Ba": 24.7, "Mn": 6.5, "P": 2.8, "O": 14.8}}, "ground_state": {"method": "r²SCAN+U", "program": "our DFT code", "energy_above_hull_meV_per_atom": 0, "magnetic_order": "antiferromagnetic"}, "run_times": {"this_property": ["Our DFT code, r²SCAN+U single point with Bader charges (24 atoms, 128 k-points, spin-polarised): 34 s on 16 vCPUs (AMD EPYC)."]}}